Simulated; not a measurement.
{"formula": "LiFe6Ge4", "space_group": "R-3m", "property": "plasma frequency and Fermi velocity", "method": {"name": "r²SCAN", "program": "The DFT code and BoltzTraP2 26.3.1", "known_error": "In our tests on 28 metals, its plasma frequencies missed the measured ones by 13% in the median and were mostly too high, most of all in the magnets Fe and FeSn, at 1.7 and 2.6 times the measured."}, "notes": ["BoltzTraP2 interpolated the bands from 256 irreducible k-points. The sums over the Fermi surface are at 300 K, without spin–orbit coupling. The plasma frequency is Drude's, unscreened. All electrons are taken to have one mean free path λ, which isn't calculated. Correlations that make electrons heavier are left out.", "These are the figures of the magnetic order that is given, and can change much with that order.", "The remaining notes are on the crystal's structure and ground state.", "r²SCAN can give a metal moments that are too large, or that the real one lacks, and can choose the wrong order."], "structure": {"cell": {"a": 5.043, "c": 19.687}, "sites": [["Li", "3a", 0, 0, 0], ["Fe", "18h", 0.1698, 0.8302, 0.2298], ["Ge", "6c", 0, 0, 0.1269], ["Ge", "6c", 0, 0, 0.3328]], "relaxed_in": "r²SCAN", "starting_structure": "a measured one from the Crystallography Open Database"}, "values": {"plasma_frequency_eV": 1.95, "rms_fermi_velocity_1e5_m_per_s": 2.37, "resistivity_times_mean_free_path_1e-16_ohm_m2": 34.5, "lowest_plasma_frequency_eV": 1.08, "highest_plasma_frequency_eV": 2.26, "resistivity_times_mean_free_path_along_best_axis_1e-16_ohm_m2": 26.9, "resistivity_times_mean_free_path_along_worst_axis_1e-16_ohm_m2": 78.5}, "ground_state": {"method": "r²SCAN", "program": "dft", "energy_above_hull_meV_per_atom": 0, "magnetic_order": "antiferromagnetic"}, "notes_on_the_results": {"notes": ["The plasma frequency is 2.26 eV in the ab plane and 1.08 along c, with a root mean square of 1.95. On their own k-mesh, these sums have 0.34 states per eV and atom at the Fermi level.", "The resistivity times λ is 26.9 × 10⁻¹⁶ Ω m² in the ab plane and 78.5 along c, with a harmonic mean of 34.5."]}, "run_times": {"this_property": ["r²SCAN single point with band energies, 5 runs (22 atoms, 392 k-points, spin-polarised): from 29 s (bands at 42 k-points) to 1.8 min (bands at 320 k-points) on 16 vCPUs (AMD EPYC), summing to 6.0 min.", "BoltzTraP2, band interpolation and Boltzmann transport, 3 runs (22 atoms, 18 bands): from 4 s (42 irreducible k-points) to 4 s (256 irreducible k-points) on 4 vCPUs (Intel Xeon), summing to 12 s.", "Together these used 97 vCPU-minutes."]}}